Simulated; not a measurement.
{"formula": "Ga3O3(PO4)", "space_group": "R3m", "property": "point defect", "of": {"defect": "C on O's site", "site": ["O", "9b", 0.2265, 0.7735, 0.1965]}, "method": {"name": "r²SCAN supercell at one k-point, searched from several starting structures in PBEsol, corrected for its size, and set against HSE06's band edges", "program": "VASP 6.6.1, with our DFT code for the band edges and the permittivity, and pydefect 0.10.1 for the correction", "known_error": "Twenty-four acceptors' levels were 0.26 eV from measured ones on average, and mostly too deep; formation energies were 0.5 eV off for Schottky and Frenkel pairs, nearly all in halides, and a like calculation of neutral oxygen vacancies was 0.8 eV off."}, "notes": ["Each charge's spin was chosen at a k-point that splits degenerate levels, and in PBEsol unless another came close there, so a higher one may be the true one. Only the nearest neighbours are listed, so longer bonds may be left out.", "The remaining notes are on the crystal's structure and ground state.", "The gap in r²SCAN is typically 20 to 30% too narrow, by our tests."], "caution": "Some of these results are doubtful; see the notes after them.", "structure": {"cell": {"a": 7.904, "c": 6.739}, "sites": [["Ga", "9b", 0.1299, 0.8701, 0], ["P", "3a", 0, 0, 0.5894], ["O", "3a", 0, 0, 0.8238], ["O", "9b", 0.207, 0.793, 0.772], ["O", "9b", 0.2265, 0.7735, 0.1965]], "relaxed_in": "r²SCAN", "starting_structure": "a measured one from the Crystallography Open Database"}, "values": {"stable_charges": null, "transition_levels": null, "formation_energy_with_fermi_level_at_valence_band_top_eV": null, "formation_energy_with_fermi_level_in_mid_gap_eV": null}, "ground_state": {"method": "r²SCAN", "program": "our DFT code", "energy_above_hull_meV_per_atom": 0, "magnetic_order": "none"}, "notes_on_the_results": {"notes": ["Charges from +4 to −2 were calculated, in a supercell of 88 atoms whose images lie 10.2 Å apart. There, at one mean-value k-point, away from Γ, VASP relaxed 24 defect structures with PBEsol, and then, with r²SCAN, the best at each charge that the defect held. A relaxation stops, often at its first step in the second functional, once it is predicted to gain under 4 meV more in the first or 8 meV in the second, and that gain is counted. One that runs out of steps may have up to 50 meV left. The size correction (after Kumagai and Oba) uses a static permittivity of 7.6 to 9.4 by axis. Of three sites it is on the one that is lowest at a charge of −2, by 0.08 and 0.71 eV in PBEsol. Its other charges were started only there, and on another site its levels may differ.", "The band edges are HSE06's, by our DFT code, 5.4 eV apart. Aligned by the mean electrostatic potential, HSE06's valence-band top lies 0.85 eV below r²SCAN's, and its conduction-band bottom 0.39 eV above r²SCAN's, whose gap is 4.20 eV with the supercell's settings. Unless it is said below, a deep level stays put while those edges move, so its depth changes by that edge's shift.", "The defect's levels aren't settled, since at a charge of +4 the whole cell rearranged. Started from the same rearrangement, the perfect supercell gains nothing that matters in PBEsol, so the rearrangement is the defect's own, and reaches too far for this cell.", "The study goes on without counting those runs of the defect, so none of the numbers below is settled. That leaves no calculated state at a charge of +4, though one there may be stable. It may lie far lower, so any formation energy below may be far too high, and any charge beyond those that were calculated is a guess. As the Fermi level rises through the gap, the defect's charge goes from +3 to +2, then +1, then 0, then −1, then −2. (+3/+2) lies 1.06 eV above the valence-band top and 4.37 eV below the conduction-band bottom. (+2/+1) lies 2.55 eV above the valence-band top and 2.88 eV below the conduction-band bottom. (+1/0) lies 3.24 eV above the valence-band top and 2.19 eV below the conduction-band bottom. (0/−1) lies 3.82 eV above the valence-band top and 1.62 eV below the conduction-band bottom. (−1/−2) lies 4.06 eV above the valence-band top and 1.37 eV below the conduction-band bottom.", "At a charge of −2, it has 1 P at 1.68 Å and 3 Ga at 1.96 to 2.02 Å, where O had 1 P at 1.52 Å and 1 Ga at 1.87 Å, and lies 0.5 Å off the site, and 2 Ga atoms have moved 0.8 Å towards the defect's site. At a charge of −1, with one unpaired electron and 74% of the atoms' spin on one C, it has 1 P at 1.70 Å and 2 Ga at 1.92 to 2.10 Å, where O had 1 P at 1.52 Å and 1 Ga at 1.87 Å, and lies 0.6 Å off the site. At a charge of 0, with two unpaired electrons and 75% of the atoms' spin on one C, it has 1 P at 1.69 Å and 1 Ga at 1.91 Å, where O had 1 P at 1.52 Å and 1 Ga at 1.87 Å. At a charge of +1, with one unpaired electron and 67% of the atoms' spin on one C, it has 1 O at 1.42 Å and 1 Ga at 1.99 Å, where O had 1 P at 1.52 Å and 1 Ga at 1.87 Å (of which 1 P is now 1.73 Å away), and lies 0.7 Å off the site, and one O atom has moved 0.9 Å towards the defect's site. At a charge of +2, it has 1 O at 1.26 Å and 1 Ga at 2.06 Å, where O had 1 P at 1.52 Å and 1 Ga at 1.87 Å (of which 1 P is now 1.82 Å away), and lies 0.7 Å off the site, and one O atom has moved 1.1 Å towards the defect's site.", "Formation energy, not settled: 3.90 eV with the Fermi level in mid-gap (−2.43 eV at the valence-band top and 1.44 eV at the conduction-band bottom), under the conditions of growth that favour the defect most, with chemical potentials, counted from the elements at 0 K, of 0.00 eV for C and −3.21 eV for O, in equilibrium with elemental C, solid Ga₂O₃ from the Materials Project and solid GaP from the Materials Project. Where the energy is below zero, the defect would form until it had moved the Fermi level.", "At a charge of +2 the defect can capture an electron from the conduction-band bottom, which frees 2.88 eV. Its luminescence isn't settled, since its levels aren't, so these numbers are only for information. The atoms then move, by 4.4 amu^½ Å in mass-weighted distance, and give 1.77 eV to phonons, so the emission peaks at 1.11 eV. Of that relaxation, 0.35 eV is the correction for the cell's size, mostly for the ions' polarisation beyond it. The motion and its forces are only those within the cell. By the forces that set off that motion, the phonons' mean energy is 108 meV, and so the Huang–Rhys factor is 16. That makes the band 1.03 eV wide at half its height in the cold, and 1.04 eV at 300 K. The two states' parabolas cross 0.18 eV up, which is the classical barrier to capture without light. Any error in HSE06's gap passes into these energies.", "At a charge of +4 at least one starting structure didn't settle, or rearranged the whole cell, and is left out.", "These further numbers aren't settled. A state at a charge of +4 isn't counted, since the whole cell rearranged. If it is counted, then by r²SCAN's own states, at +4, +3, +2, +1, 0, −1 and −2, (+4/+2) lies 2.11 eV above the valence-band top."]}, "run_times": {"this_property": ["Our DFT code, r²SCAN single point (11 atoms, 100 k-points): 9 s on 4 vCPUs (AMD EPYC).", "Our DFT code, HSE06 single point with band energies (11 atoms, 54 k-points, bands at 3 k-points): 27 s on 16 vCPUs (AMD EPYC).", "Our DFT code, r²SCAN single point with band energies (11 atoms, 160 k-points, bands at 4 k-points): 14 s on 4 vCPUs (AMD EPYC).", "Our DFT code, r²SCAN DFPT Γ-point phonons, permittivity and Born charges with their ground state (11 atoms, 100 k-points, further k-points of its own for the field's response): 19 s on 16 vCPUs (AMD EPYC).", "pydefect, finite-size charge corrections, 27 runs: 2 to 4 s each on 4 vCPUs (AMD EPYC), summing to 76 s.", "Its runs, timed or not, include those on the perfect crystal, and any on an element, but not those behind its hull of competing phases."]}}